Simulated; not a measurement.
{"formula": "Pd2ZrIn", "space_group": "Fm-3m", "property": "relaxed structure and ground state", "method": {"name": "PBEsol", "program": "VASP 6.6.1", "in_general": "The crystal is relaxed with density functional theory in VASP, a plane-wave PAW code, using PBEsol, a GGA functional, with spin. DFT starts from a learned potential's guess (PET-MAD or PET-OMat) where that lies near the starting structure, and from the starting structure too where the guess goes far. A few collinear magnetic orders are tried wherever a moment survives, and the relaxation keeps the starting symmetry unless such an order lowers it. All this is at 0 K, for perfectly ordered crystals, without zero-point energy, spin–orbit coupling, a Hubbard U or long-range dispersion forces. VASP gives the energies, forces and stresses, and our own optimiser moves the atoms and the cell, with the stress corrected for the finite cutoff."}, "values": {"volume_Å3_per_atom": 17.42, "density_g_per_cm3": 9.98, "formation_energy_eV_per_atom": -0.735, "band_gap_eV": 0.0, "magnetic_order": "none"}, "structure": {"cell": {"a": 6.532}, "sites": [["Pd", "8c", 0.25, 0.25, 0.25], ["Zr", "4a", 0, 0, 0], ["In", "4b", 0.5, 0.5, 0.5]], "relaxed_in": "PBEsol", "starting_structure": "a calculated one from the Materials Cloud three-dimensional crystals database, as copied in the data set Massive Atomic Diversity", "before_relaxation": {"space_group": "Fm-3m", "cell": {"a": 6.531}, "sites": [["Pd", "8c", 0.25, 0.25, 0.25], ["Zr", "4a", 0, 0, 0], ["In", "4b", 0.5, 0.5, 0.5]]}}, "notes_on_the_results": {"notes": ["Relaxed Pd₂ZrIn: space group Fm-3m, 4 atoms in the primitive cell, 17.42 Å³ per atom, 9.98 g/cm³", "Neighbours: Pd has 4 Zr at 2.83 Å, 4 In at 2.83 Å and 6 Pd at 3.27 Å. Zr has 8 Pd at 2.83 Å and 6 In at 3.27 Å. In has 8 Pd at 2.83 Å and 6 Zr at 3.27 Å.", "Formation energy: −0.735 eV per atom, from fcc Pd (space group Fm-3m, ferromagnetic in PBEsol, unlike the real metal), hcp Zr (space group P6_3/mmc) and tetragonal In (space group I4/mmm).", "Magnetism: no moments. No lower state came from starting with parallel spins.", "Band gap (PBEsol): none, so it is a metal. The density of states at the Fermi level, averaged over about 0.1 eV, is 0.69 per eV per atom."]}, "run_times": {"this_calculation": ["VASP, PBEsol single point, 3 runs (4 atoms, light settings): from 11 s (7×7×7 k-mesh) to 28 s (7×7×7 k-mesh, spin-polarised) on 16 vCPUs, summing to 54 s.", "The learned potential PET-OMat, finite-difference Hessian to precondition DFT's relaxation, 2 runs (4 atoms): 10 s each on 4 vCPUs (Intel Xeon).", "VASP, PBEsol relaxation, 2 runs (4 atoms, 3 steps): 33 s (7×7×7 k-mesh) and 63 s (12×12×12 k-mesh) on 16 vCPUs (Intel Xeon).", "VASP, PBEsol single point with band energies (4 atoms, 9×9×9 k-mesh, bands at 72 k-points): 30 s on 16 vCPUs (AMD EPYC).", "Together these used 49 vCPU-minutes."]}}